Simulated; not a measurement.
{"film": "amorphous In–Ga oxide (In:Ga = 1:1)", "defect": "an oxygen vacancy", "method": "Plane-wave PAW DFT in VASP 6.6.1, with the potentials In_d, Ga_d_GW, Zn, O and H, at 450 eV, in a periodic amorphous cell of about 72 metal atoms, made self-consistent at the one k-point (¼, ¼, ¼). Each run begins with a rough one in PBEsol, which in a charged cell gives a BRMIX warning, as it starts from neutral atoms. Every run is a single point at a structure that r²SCAN relaxed in our DFT code, in a cell that a learned potential had quenched. A defect's structure is a minimum from a search about one site. It needn't be the lowest there, nor its charge the stable one. The cell has one defect for about 100 O, and a uniform background cancels any charge. Its O are matched to the perfect film's by the least movement, which also names any vacant site, and a distance from the defect is from the nearest of that site and its H. r²SCAN and LAK are meta-GGAs, and HSE06 is a screened hybrid. A hyperfine coupling, as ESR or ENDOR sees it, is between the cell's one unpaired electron and a nucleus, with the atoms at rest, scalar relativity and no spin–orbit coupling. It has an isotropic (Fermi contact) part and a dipolar one, and its principal values include both. The core's polarisation is included for O, and left out for the metals. The nuclear g-factors are 5.586 for ¹H, −0.758 for ¹⁷O, 1.231 for ¹¹⁵In, 1.344 for ⁶⁹Ga and 0.350 for ⁶⁷Zn, from PySCF's table. An atom's spin is that within its own sphere, so the atoms' spins add up to less than one, and H's small sphere holds only about 37% of a neutral H atom's. The spread is the share of the atoms over which the spin lies, by the participation ratio of their spins' sizes. The pattern's standard deviation is that in field of all the ESR lines together, resolved splittings included, from the couplings of all the cell's In, Ga and H, taken as those isotopes, over all directions, at a g of 2 and in a much greater field. It isn't one line's width, and where one nucleus gives most of it, ESR may see separate lines. In, Ga and Zn count as bonded to O within 2.65, 2.35 and 2.5 Å, and to H within 2.45, 2.2 and 2.25, and H to O within 1.3.", "film's_making": "The film is modelled by 8 cubic, periodic and stoichiometric cells of 180 atoms, with no surface and no hydrogen of their own. A learned potential cooled each from a melt, at 10 K/ps from 1,900 to 700 K, at no pressure. r²SCAN relaxed the cells to zero pressure, though a cube keeps a shear stress of about 1 GPa, and aged them: it put a vacancy (neutral, and +2) or a proton at each O, or a hydride beside each metal atom, relaxed, undid that and relaxed again, and kept any form that was over 0.04 eV lower with no O–O or metal–metal bond. A wider search can still find lower ones. A sputtered or ALD film isn't made so, and its structure may differ.", "known_errors": "Such a form is almost never the stable one, and many sites have none. Of about 2,100, 99% lay over the mean of the two neighbouring charges in HSE06, and a neutral H atom by 1.7 to 3.2 eV. In eight small radicals in r²SCAN, each element's largest principal values were on average within 3% of those of PySCF with all electrons. In another, whose spin lies in a p orbital of O, r²SCAN's isotropic part there was 50% too large, and HSE06's 4%. At a Zn with spin in its d shell, the core's term that is left out can exceed the isotropic coupling. In six defects' cells in r²SCAN, four k-points moved the largest isotropic coupling by at most 3%, though in three the gap closed, so a larger cell, which wasn't tried, might not hold the electron so. LAK's and HSE06's values are at r²SCAN's structure, and would differ at their own. No second code has repeated a film.", "lab_check": "Against the largest principal values at ten nuclei, of interstitial Zn in ZnSe, H in CaF₂, muonium in MgO and the radicals ZnH, GaO and InO, HSE06's median miss was 5%, with eight within 30%, which passes our bars of 15% and three quarters. r²SCAN's was 5%, and LAK's 6%. But the only Ga and In among them, in GaO and InO, were 46 and 68% too small in HSE06, 30 and 44% in r²SCAN, and 10 and 12% in LAK. We found no measured coupling of a vacancy, or in a film.", "series": "Hyperfine couplings: oxygen vacancies in amorphous In–Ga oxide (In:Ga = 1:1)", "cell": {"name": "cell 1, site 124", "atoms_with_no_defect": "In36 Ga36 O108", "side_Å": 13.14, "film's_density_g/cm³": 6.02}, "charge": "+1", "metals_about_the_vacant_site_in_the_perfect_film": "In2Ga", "atoms_within_4_Å_of_the_defect_or_described_below,_by_their_numbers_in_this_cell,_xyz_in_Å": "the vacant site: 0.00 0.00 0.00; In 29: 1.98 0.20 0.09; O 127: -1.04 0.97 1.98; O 97: 1.63 -1.32 1.82; In 17: -0.05 -0.62 2.89; Ga 51: -2.07 -0.88 -2.08; O 153: -2.16 0.95 -2.09; Ga 48: -1.42 -2.86 0.48; Ga 36: -0.93 2.42 -1.97; O 94: 0.22 -3.25 -0.16; Ga 70: -1.00 2.76 1.45; O 131: -2.57 -1.93 -0.61; O 108: 2.77 -1.66 -0.56; O 146: -0.47 -1.46 -2.92; O 81: 0.38 1.51 -2.96; O 165: -1.32 -2.22 2.24; Ga 59: 1.84 -2.88 0.61; O 147: -1.49 3.12 -0.28; O 145: 2.89 1.37 -1.53; O 164: -3.55 0.14 0.75; O 174: 2.46 1.86 2.49; O 157: 0.57 3.70 1.33; In 26: 2.77 -2.47 3.47; In 16: -3.08 1.03 2.66; In 33: 4.40 0.60 -3.23", "about_this_form": ["A wider search in r²SCAN has since found a lower form at this site and charge.", "The perfect film here is a lower form of the cell, to which the search for this defect led."], "electrons": "one more than O²⁻, OH⁻, H⁻ and H₂ need", "spin's_spread": {"r²SCAN": 0.02, "LAK": 0.02, "HSE06": 0.017}, "atom_with_the_most_spin_in_its_sphere": {"r²SCAN": "In 29", "LAK": "In 29", "HSE06": "In 29"}, "nuclei,_which_are_any_H_and_the_atoms_with_the_most_spin_or_contact_density": [{"nucleus": "¹¹⁵In of atom 29", "neighbours": "O at 2.12, 2.19, 2.20 and 2.33 Å; nearest metal Ga at 3.12 Å", "from_the_defect_Å": 1.99, "in_the_perfect_film": "O at 2.05, 2.09, 2.10, 2.19 and 2.33 Å; nearest metal Ga at 3.08 Å", "moved_from_there_Å": 0.25, "spin_in_s,_p_and_d": {"r²SCAN": "0.230 0.096 -0.004", "LAK": "0.242 0.097 -0.007", "HSE06": "0.268 0.093 0.000"}, "isotropic_coupling_MHz": {"r²SCAN": 7301, "LAK": 7548, "HSE06": 7671}, "principal_values_MHz": {"r²SCAN": [7207, 7215, 7482], "LAK": [7446, 7458, 7741], "HSE06": [7571, 7582, 7858]}}, {"nucleus": "¹⁷O of atom 145", "neighbours_(and_how_many_O_each_metal_has)": "Ga at 1.87 Å (5 O), In at 2.09 Å (6 O), In at 2.19 Å (4 O), In at 2.40 Å (6 O)", "from_the_defect_Å": 3.54, "in_the_perfect_film": "Ga at 1.87 Å (5 O), In at 2.10 Å (5 O), In at 2.12 Å (6 O), In at 2.56 Å (6 O)", "moved_from_there_Å": 0.05, "spin_in_s,_p_and_d": {"r²SCAN": "0.008 0.059 0.000", "LAK": "0.008 0.064 0.000", "HSE06": "0.009 0.059 0.000"}, "isotropic_coupling_MHz": {"r²SCAN": -71.9, "LAK": -74.5, "HSE06": -74.6}, "principal_values_MHz": {"r²SCAN": [-60.2, -60.2, -95.3], "LAK": [-62.7, -63.0, -97.7], "HSE06": [-62.6, -62.8, -98.4]}}, {"nucleus": "¹⁷O of atom 97", "neighbours_(and_how_many_O_each_metal_has)": "Ga at 1.98 Å (5 O), In at 2.11 Å (5 O), In at 2.31 Å (5 O), In at 2.33 Å (4 O)", "from_the_defect_Å": 2.78, "in_the_perfect_film": "Ga at 1.97 Å (5 O), In at 2.10 Å (5 O), In at 2.29 Å (5 O), In at 2.33 Å (5 O)", "moved_from_there_Å": 0.14, "spin_in_s,_p_and_d": {"r²SCAN": "0.008 0.053 0.000", "LAK": "0.008 0.057 0.000", "HSE06": "0.009 0.053 0.000"}, "isotropic_coupling_MHz": {"r²SCAN": -73.8, "LAK": -74.7, "HSE06": -76.6}, "principal_values_MHz": {"r²SCAN": [-63.4, -63.4, -94.5], "LAK": [-64.4, -64.7, -95.2], "HSE06": [-66.0, -66.1, -97.9]}}, {"nucleus": "¹¹⁵In of atom 26", "neighbours": "O at 2.04, 2.07, 2.11, 2.15 and 2.31 Å; nearest metal Ga at 3.03 Å", "from_the_defect_Å": 5.08, "in_the_perfect_film": "O at 2.00, 2.07, 2.09, 2.14 and 2.29 Å; nearest metal Ga at 2.99 Å", "moved_from_there_Å": 0.14, "spin_in_s,_p_and_d": {"r²SCAN": "0.004 0.002 0.001", "LAK": "0.004 0.002 0.001", "HSE06": "0.004 0.002 0.001"}, "isotropic_coupling_MHz": {"r²SCAN": 134, "LAK": 110, "HSE06": 109}, "principal_values_MHz": {"r²SCAN": [130, 131, 140], "LAK": [107, 108, 117], "HSE06": [106, 107, 116]}}, {"nucleus": "¹¹⁵In of atom 33", "neighbours": "O at 2.07, 2.10, 2.12, 2.22, 2.33 and 2.40 Å; nearest metal Ga at 2.98 Å", "from_the_defect_Å": 5.49, "in_the_perfect_film": "O at 2.08, 2.12, 2.12, 2.13, 2.28 and 2.56 Å; nearest metal In at 3.02 Å", "moved_from_there_Å": 0.17, "spin_in_s,_p_and_d": {"r²SCAN": "0.002 0.001 0.001", "LAK": "0.002 0.001 0.001", "HSE06": "0.002 0.001 0.001"}, "isotropic_coupling_MHz": {"r²SCAN": 63.3, "LAK": 49.9, "HSE06": 51.7}, "principal_values_MHz": {"r²SCAN": [61.7, 62.1, 66.2], "LAK": [48.0, 48.5, 53.0], "HSE06": [50.0, 50.4, 54.8]}}, {"nucleus": "¹¹⁵In of atom 16", "neighbours": "O at 2.05, 2.15, 2.17, 2.21 and 2.21 Å; nearest metal Ga at 2.96 Å", "from_the_defect_Å": 4.2, "in_the_perfect_film": "O at 2.05, 2.10, 2.18, 2.25, 2.36 and 2.62 Å; nearest metal Ga at 3.09 Å", "moved_from_there_Å": 0.37, "spin_in_s,_p_and_d": {"r²SCAN": "0.002 0.001 0.000", "LAK": "0.002 0.001 0.000", "HSE06": "0.002 0.001 0.000"}, "isotropic_coupling_MHz": {"r²SCAN": 66.5, "LAK": 58.4, "HSE06": 53.9}, "principal_values_MHz": {"r²SCAN": [65.0, 65.1, 69.5], "LAK": [56.6, 56.7, 61.8], "HSE06": [52.5, 52.6, 56.6]}}], "ESR_pattern's_standard_deviation_mT": {"whole": {"r²SCAN": 749.6, "LAK": 774.8, "HSE06": 787.4}, "without_the_nucleus_that_adds_most": {"r²SCAN": 20.2, "LAK": 16.2, "HSE06": 16.3}}, "run_times": ["r²SCAN single point with spin, and hyperfine couplings, in VASP (179 atoms): 2,413 s on 16 vCPUs (AMD EPYC).", "LAK single point with spin, and hyperfine couplings, in VASP (179 atoms): 1,464 s on 16 vCPUs (Intel Xeon).", "HSE06 single point with spin, and hyperfine couplings, in VASP (179 atoms): 4,623 s on 32 vCPUs (AMD EPYC)."]}